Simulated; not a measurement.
{"formula": "LiGaO2", "space_group": "R-3m", "property": "lattice thermal conductivity", "of": {"temperature_K": 600}, "method": {"name": "the phonons' Boltzmann equation with three-phonon, four-phonon and isotope scattering, and wave-like tunnelling between branches, on forces from r²SCAN", "program": "The DFT code, phono3py 4.13 and FourPhonon 1.3, with our own scripts for the force constants", "known_error": "In our tests near 300 K, some in PBEsol, crystals that were too anharmonic for this method or had imaginary modes came out at 0.3 to 4 times the measured value."}, "notes": ["Wavevectors q are in the reciprocal axes of the conventional cell.", "The remaining notes are on the crystal's structure and ground state.", "The measured crystal that matches it was made under high pressure, and may be only metastable at normal pressure.", "A real form can lie above another if it is made at high pressure or temperature. DFT can also misrank two forms, as r²SCAN puts rutile above anatase, and hcp Co above bcc.", "The gap in r²SCAN is typically 20 to 30% too narrow, by our tests."], "caution": "Some of these results are doubtful; see the notes after them.", "structure": {"cell": {"a": 2.908, "c": 14.408}, "sites": [["Li", "3a", 0, 0, 0], ["Ga", "3b", 0, 0, 0.5], ["O", "6c", 0, 0, 0.2415]], "relaxed_in": "r²SCAN", "starting_structure": "a measured one from the Crystallography Open Database"}, "values": {"conductivity_W_per_m_K": null}, "ground_state": {"method": "r²SCAN", "program": "dft", "energy_above_hull_meV_per_atom": 38, "magnetic_order": "none"}, "notes_on_the_results": {"notes": ["The conductivity isn't settled, since at 600 K the calculated widths of its phonons are on average 9.0% of their frequencies, and we trust this perturbation theory only up to 8%. Without four-phonon scattering, whose calculated rates are unsure once they are so high, the mean width would be 5.7%. The fitted force constants give no imaginary phonon.", "The solution itself came to 5.02 W/(m K), as a mean over directions. That and the figures below may be far off, and count as no values. In our tests, crystals that were too anharmonic mostly came out at 0.4 to 0.9 times their measured conductivities, but CuI at 4 times. The force constants were fitted to the forces in 108 randomly displaced supercells, with Born charges found by perturbation theory with r²SCAN.", "By direction, the solution came to 6.00 W/(m K) in the plane of a and b, and 3.07 along c.", "The heat capacity is 4.38 MJ/(m³ K). In displacements as large as classical thermal motion's, the cubic forces are 23% of the harmonic ones. The strongest bonds set that figure, which says little of a loosely held atom. Over all the modes, most of which carry little heat, the phonons' widths are on average 9.0% of their frequencies, and would be 5.7% without four-phonon scattering. Four-phonon collisions make 17% of the scattering of those that carry the heat.", "Half of the heat is carried by phonons below 125 cm⁻¹, and nine tenths below 348, in a spectrum that reaches 679. Half is carried by free paths of over 7.0 nm, in modes that hold 1.3% of the heat capacity. Half is carried by phonons that are faster than 4.5 km/s, and half by those that live longer than 1.4 ps. These medians follow whichever modes still carry the heat, so more scattering can raise them.", "By frequency, in steps of 50 cm⁻¹ from zero, the shares of the heat are 11, 29, 20, 16, 8, 5, 2, 2 and 3%, with 4% above 450. By branch, counted from the lowest at each wavevector, the first 6 carry 12, 39, 32, 4, 2 and 1%, and the other 6 together 9%.", "These are the 8 modes with the largest shares of the heat on this mesh of 3,249 wavevectors, each with its number of equivalent wavevectors, its frequency, speed and lifetime, and their joint share: branch 3 at q = (1/19, 0, 0), ×6, 59 cm⁻¹, 8.4 km/s, 11 ps, 6.2%; branch 2 at q = (1/19, 0, 0), ×6, 34 cm⁻¹, 5.0 km/s, 14 ps, 2.8%; branch 2 at q = (1/19, 0, 1/3), ×6, 50 cm⁻¹, 4.7 km/s, 15 ps, 2.6%; branch 3 at q = (0, 0, 1/3), ×2, 51 cm⁻¹, 6.4 km/s, 15 ps, 2.2%; branch 2 at q = (0, 1/19, 1/3), ×6, 48 cm⁻¹, 4.9 km/s, 10 ps, 2.0%; branch 3 at q = (0, 1/19, 1/3), ×6, 72 cm⁻¹, 7.4 km/s, 4.5 ps, 1.9%; branch 3 at q = (1/19, 1/19, 0), ×6, 100 cm⁻¹, 7.9 km/s, 3.9 ps, 1.6%; branch 2 at q = (1/19, 1/19, 0), ×6, 62 cm⁻¹, 5.1 km/s, 8.9 ps, 1.5%. The modes nearest Γ also stand for the longer waves that the mesh misses, so their shares, and those of the lowest frequencies, depend on the mesh. The four-phonon rates are sampled at random, so the lifetime and share of a mode that is scattered mostly that way can be far off.", "It would be 23% higher without four-phonon scattering, the same with one isotope of each element, and 1% lower by relaxation times, which treat every collision as resisting the flow. Tunnelling between modes gives 12% of it, or 0.62 W/(m K), which is left out of the shares of the heat above. Our own correction for the longest sound waves, which phono3py's mesh samples poorly, gives 8% of the conductivity. In grains of 100 nm, whose walls scatter every phonon, it is 4.35 W/(m K), or 87% as much. That includes 0.62 W/(m K) of tunnelling, which was calculated again with the walls' scattering added to the modes' widths. Of the heat in those grains, tunnelling aside, half is carried below 147 cm⁻¹ and nine tenths below 386, and the lowest three branches carry 81%. With tunnelling, the conductivity within such a grain is 5.25 W/(m K) along a, 5.25 along b and 2.56 along c. Tunnelling isn't calculated again for the mean values without four-phonon scattering and with one isotope of each element, but is held at 0.62 W/(m K).", "By the fitted force constants, the lowest optical mode at Γ is 213 cm⁻¹, moving the atoms mostly perpendicular to c, with 93% of its kinetic energy on Li; and the lowest mode of the waves that double the cell, at q = (0, 0, 3/2), is 76 cm⁻¹, moving the atoms mostly perpendicular to c, with 74% of its kinetic energy on Ga and 26% on O. A mode can be low because its atoms are heavy, so these shares needn't show which atom is held most loosely.", "At 600 K its phonons are strongly damped. Heat then also shifts their frequencies, which is left out, and can change the value by a third or more.", "A separate calculation of its harmonic spectrum, by frozen waves, found no imaginary mode at its own wavevectors.", "The remaining notes are on the crystal's structure and ground state.", "The crystal lies 38 meV per atom above another structure of this formula, a measured one (COD 1526802) in space group Pna2_1."]}, "run_times": {"this_property": ["Drawing of randomly displaced supercells: 1 s on 4 vCPUs (AMD EPYC).", "r²SCAN single point, 112 runs: from 5 s (20 atoms, 18 k-points) to 13 s (32 atoms, 24 k-points) on 4 vCPUs (AMD EPYC), summing to 15 min.", "r²SCAN DFPT permittivity and Born charges with their ground state (4 atoms, 256 k-points, further k-points of its own for the field's response): 8 s on 4 vCPUs (AMD EPYC).", "phono3py and FourPhonon, phonon Boltzmann transport with three-phonon scattering and randomly sampled four-phonon processes, after a fit of force constants to given forces (4 atoms, 3,249 three-phonon q-points): 3.6 min on 16 vCPUs (AMD EPYC).", "Together these used 2.0 vCPU-hours."]}}